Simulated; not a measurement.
{"formula": "PrCuIn", "space_group": "P-62m", "property": "electric field gradients and quadrupole couplings", "method": {"name": "r²SCAN", "program": "our DFT code", "known_error": "In our tests on 74 crystals, 83 quadrupole couplings of various elements lay typically 10% from the measured ones, and within 25% four times in five, though small ones can be far off."}, "notes": ["The gradients are for atoms at rest. Vzz is the tensor's principal value of largest size. A coupling is the size of eQVzz/h, for the isotope's tabulated quadrupole moment Q (Stone, IAEA, INDC(NDS)-0833, 2021). A site's number counts its element's sites in the structure's order.", "Spin–orbit coupling is left out, which can move the gradients at and beside In. In our tests it moved some heavy elements' by next to nothing, and Bi's in Bi₂Se₃ by over half.", "In our tests on five metals of lanthanides with 4f in the core, each relaxed in both codes, our DFT code's and VASP's gradients at atoms other than the lanthanide and Pt differed by up to a quarter, and small ones and their asymmetries by more.", "Any hyperfine field from the 4f moments of Pr is left out.", "The remaining notes are on the crystal's structure and ground state.", "Pr is calculated as trivalent, with its 4f electrons held in the core, so their moment and levels are left out. Its PAW file is pslibrary's, regenerated with an added f projector that was set by agreement with VASP."], "caution": "Some of these results are doubtful; see the notes after them.", "structure": {"cell": {"a": 7.534, "c": 4.183}, "sites": [["Pr", "3f", 0.4144, 0, 0], ["Cu", "1a", 0, 0, 0], ["Cu", "2d", "1/3", "2/3", 0.5], ["In", "3g", 0.7558, 0, 0.5]], "relaxed_in": "r²SCAN", "starting_structure": "a calculated one from the Materials Project"}, "values": {"sites": {"Pr": {"Vzz_1e21_V_per_m2": null}, "Cu1": {"Vzz_1e21_V_per_m2": -0.53, "asymmetry": 0.0, "Vzz_axis": "along c", "isotope": "63Cu", "quadrupole_coupling_size_MHz": 2.83, "highest_NQR_line_MHz": 1.42}, "Cu2": {"Vzz_1e21_V_per_m2": 4.72, "asymmetry": 0.0, "Vzz_axis": "along c", "isotope": "63Cu", "quadrupole_coupling_size_MHz": 25.1, "highest_NQR_line_MHz": 12.6}, "In": {"Vzz_1e21_V_per_m2": 5.98, "asymmetry": 0.48, "isotope": "115In", "quadrupole_coupling_size_MHz": 112, "highest_NQR_line_MHz": 18.2}}}, "ground_state": {"method": "r²SCAN", "program": "our DFT code", "energy_above_hull_meV_per_atom": 0, "magnetic_order_without_4f_moments": "none"}, "notes_on_the_results": {"notes": ["In 10²¹ V/m², Vzz comes out as −1.8 (asymmetry 0.25) at Pr. That isn't given as a value, since the 4f electrons are frozen as a round shell, which leaves out their own gradient.", "At Cu1, a coarser mesh of k-points changes the gradient by 7%.", "By Löwdin's projections, Cu1's d orbitals hold 9.71 electrons, and dxy + dx²−y² − (dxz + dyz)/2 − dz² is +0.02, with z along the axis of Vzz; Cu2's d orbitals hold 9.71 electrons, and dxy + dx²−y² − (dxz + dyz)/2 − dz² is +0.01, with z along the axis of Vzz. These counts move charge from anions to cations, so they compare only between sites with like neighbours, and to about 0.03 electron. A positive imbalance makes Vzz more positive, but uneven p orbitals, which aren't counted, often outweigh it.", "At In, a coarser mesh of k-points may change the gradient by up to a quarter, or by 0.04 × 10²¹ V/m² where it is small."]}, "run_times": {"this_property": ["Our DFT code, r²SCAN single point with electric field gradients (9 atoms, 2,420 k-points): 42 s on 16 vCPUs (AMD EPYC).", "Our DFT code, r²SCAN single point with electric field gradients (9 atoms, 1,215 k-points): 2.0 min on 4 vCPUs (AMD EPYC).", "Our DFT code, r²SCAN single point (9 atoms, 588 k-points): 51 s on 4 vCPUs (AMD EPYC).", "Together these used 22 vCPU-minutes."]}}